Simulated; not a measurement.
{"formula": "SrVRuAs2", "space_group": "I-4m2", "property": "relaxed structure and formation energy", "method": {"name": "r²SCAN", "program": "dft", "known_error": "On magnetic metals in our tests, it missed measured formation enthalpies by 0.08 eV per atom and volumes by 2% on average. Its competing phases and elements may have used any of our builds. Put on one zero, their energies agreed within 0.13 meV per atom in nine of ten, but about one magnetic run in fifty ended in another state."}, "notes": ["A learned potential took the relaxation's first steps, and DFT finished it. No distortion of lower symmetry was looked for, except any that an order of spins or orbitals brings, so the crystal may be unstable against one.", "The hull is built from a list of measured and predicted phases of these elements, in the same method. Most of those were relaxed by a learned potential and then loosely by DFT, which in a few left the potential's cell as it was.", "In our tests the cohesive energies of 22 transition metals missed by 0.4 eV per atom on average, and a compound carries its elements' errors in proportion.", "The states at the Fermi level are averaged over about 0.1 eV.", "Our list of phases has no other structure of this formula, so none was compared.", "r²SCAN can give a metal moments that are too large, or that the real one lacks, and can choose the wrong order."], "caution": "Some of these results are doubtful; see the notes after them.", "values": {"formation_energy_eV_per_atom": -0.765, "energy_above_hull_meV_per_atom": 57, "cohesive_energy_eV_per_atom": 4.47, "band_gap_eV": 0.0, "states_at_fermi_level_per_eV_per_atom": 0.35, "unenhanced_sommerfeld_coefficient_mJ_per_K2_per_mol_of_atoms": 0.83, "density_g_per_cm3": 6.37, "volume_Å3_per_atom": 20.3, "magnetic_order": "antiferromagnetic", "kind_of_order_is_decided_in_this_method": true, "net_moment_μB_per_formula_unit": 0.0, "dimensions_of_bonding": 3, "is_polar": false, "nearest_neighbours_Å": {"Ru–As": 2.48, "V–As": 2.48, "Sr–As": 3.3}, "neighbours": {"Sr": "8 As at 3.30 Å [SrAs₈ cube]", "V": "4 As at 2.48 Å and 4 Ru at 2.80 Å [VAs₄ tetrahedron]", "Ru": "4 As at 2.48 Å and 4 V at 2.80 Å [RuAs₄ tetrahedron]", "As": "2 V at 2.48 Å, 2 Ru at 2.48 Å and 4 Sr at 3.30 Å"}, "shortest_distances_of_other_pairs_Å": {"Sr–V": 3.8, "Sr–Ru": 3.8, "Sr–Sr": 3.96, "V–V": 3.96, "Ru–Ru": 3.96}, "lowest_mixture_of_other_formulas": [{"formula": "SrRu2As2", "space_group": "I4/mmm", "share_of_atoms": 0.412, "formation_energy_eV_per_atom": -0.769, "structure_is_from": "the Materials Project"}, {"formula": "VAs", "space_group": "Cmcm", "share_of_atoms": 0.282, "formation_energy_eV_per_atom": -0.658, "structure_is_from": "the Materials Project"}, {"formula": "Sr5As4", "space_group": "Cmce", "share_of_atoms": 0.212, "formation_energy_eV_per_atom": -1.346, "structure_is_by_analogy": true}, {"formula": "V5Ru3", "space_group": "Cmmm", "share_of_atoms": 0.094, "formation_energy_eV_per_atom": -0.367, "structure_is_from": "Alexandria"}], "energy_above_that_mixture_meV_per_atom": 57}, "structure": {"cell": {"a": 3.957, "c": 12.962}, "sites": [["Sr", "2a", 0, 0, 0], ["V", "2c", 0, 0.5, 0.25], ["Ru", "2d", 0, 0.5, 0.75], ["As", "4e", 0, 0, 0.365]], "relaxed_in": "r²SCAN", "before_relaxation": {"source": "a calculated one from the Alexandria database", "space_group": "I-4m2", "cell": {"a": 3.95, "c": 13.016}, "sites": [["Sr", "2a", 0, 0, 0], ["V", "2c", 0, 0.5, 0.25], ["Ru", "2d", 0, 0.5, 0.75], ["As", "4e", 0, 0, 0.3668]]}}, "notes_on_the_results": {"notes": ["Through its 8 As, Sr shares faces with 4 Sr, edges with 4 Sr, 4 V and 4 Ru, and corners with 8 V and 8 Ru. Through its 4 As, V shares edges with 4 Sr and 4 Ru, and corners with 8 Sr and 4 V (V–As–V 106°). Through its 4 As, Ru shares edges with 4 Sr and 4 V, and corners with 8 Sr and 4 Ru (Ru–As–Ru 106°).", "The formation energy is relative to fcc Sr (ferromagnetic in r²SCAN, unlike the real metal; the moments lower that metal by about 8 meV per Sr atom), bcc V, hcp Ru and black As (not its usual form).", "In its magnetic order, a distortion strains the crystal by up to 0.8%, which is averaged out in the structure that is given."]}, "run_times": {"relaxation_and_ground_state": ["The learned potential PET-OMat, first guess at the structure, which DFT may not use (5 atoms): 13 s on 4 vCPUs (AMD EPYC).", "r²SCAN single point, 7 runs: from 7 s (5 atoms, 400 k-points, light settings) to 29 s (5 atoms, 100 k-points, spin-polarised) on 4 vCPUs, summing to 2.0 min.", "r²SCAN single point, 4 runs (spin-polarised): from 14 s (10 atoms, 288 k-points, light settings) to 32 s (10 atoms, 540 k-points) on 16 vCPUs, summing to 88 s.", "r²SCAN relaxation (5 atoms, 400 k-points, spin-polarised, 6 steps): 27 s on 4 vCPUs (AMD EPYC).", "r²SCAN relaxation (10 atoms, 200 k-points, spin-polarised, 6 steps): 23 s on 16 vCPUs (AMD EPYC).", "r²SCAN single point (10 atoms, 200 k-points, spin-polarised, light settings): 82 s on 4 vCPUs (AMD EPYC).", "r²SCAN single point with band energies (10 atoms, 540 k-points, bands at 320 k-points, spin-polarised): 96 s on 16 vCPUs (Intel Xeon).", "Together these used 71 vCPU-minutes."]}}